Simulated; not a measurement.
{"formula": "Cs2Mo2O5(HAsO4)2·H2O", "space_group": "P-1", "property": "relaxed structure and formation energy", "method": {"name": "r²SCAN", "program": "dft", "known_error": "On oxides and halides in our tests, it missed measured formation enthalpies by 0.07 eV per atom and volumes by 1% on average. Its competing phases and elements may have used any of our builds. Put on one zero, their energies agreed within 0.13 meV per atom in nine of ten, but about one magnetic run in fifty ended in another state."}, "notes": ["A learned potential took the relaxation's first steps, and DFT finished it. No distortion of lower symmetry was looked for, except any that an order of spins or orbitals brings, so the crystal may be unstable against one.", "The hull is built from a list of measured and predicted phases of these elements, in the same method. Most of those were relaxed by a learned potential and then loosely by DFT, which in a few left the potential's cell as it was.", "In our tests the cohesive energies of 22 transition metals missed by 0.4 eV per atom on average, and a compound carries its elements' errors in proportion.", "A label such as Cs1 counts that element's sites, in the structure's order.", "Our list of phases has no other structure of this formula, so none was compared.", "In a wide-gap oxide of Ti, V, Nb, Ta, Mo or W, the gap in r²SCAN is typically 0 to 15% below the measured edge of absorption, by our tests."], "values": {"formation_energy_eV_per_atom": -1.69, "energy_above_hull_meV_per_atom": 0, "cohesive_energy_eV_per_atom": 4.5, "band_gap_eV": 3.84, "gap_is_direct": true, "least_direct_gap_eV": 3.84, "density_g_per_cm3": 3.85, "volume_Å3_per_atom": 15.01, "magnetic_order": "none", "dimensions_of_bonding": 3, "is_polar": false, "nearest_neighbours_Å": {"H–O": 0.97, "As–O": 1.66, "Mo–O": 1.7, "Cs–O": 3.02}, "neighbours": {"Cs1": "10 O at 3.02 to 3.74 Å [1 more O at 4.05 Å]", "Cs2": "12 O at 3.17 to 3.77 Å [3 more O at 4.32 to 4.36 Å]", "Mo1": "6 O at 1.71 to 2.36 Å [MoO₆ octahedron, uneven bonds, angles 73 to 104°]", "Mo2": "6 O (2 at 1.70 to 1.71 and 4 at 1.92 to 2.35 Å, the nearest two 105° apart) [MoO₆ octahedron, uneven bonds, angles 73 to 105°]", "H1, H2 and H3": "1 O at 0.97 to 0.99 Å, facing 1 O at 1.76 to 1.94 Å (O–H···O 154 to 166°)", "H4": "1 O at 1.01 Å, facing 1 O at 1.59 Å (O–H···O 172°)", "As1 and As2": "4 O at 1.66 to 1.73 Å [AsO₄ tetrahedron, angles 100 to 115°]", "O1": "1 H at 1.59 Å (bonded to another atom), 1 As at 1.66 Å and 1 Cs at 3.25 Å", "O2": "2 H at 0.97 Å (106° apart) and 3 Cs (2 at 3.17 and 1 at 3.77 Å, the nearest two 121° apart)", "O3": "1 H at 0.99 Å, 1 As at 1.73 Å and 2 Cs at 3.26 and 3.74 Å", "O4 and O10": "1 Mo at 1.70 to 1.71 Å and 2 Cs at 3.16 to 3.56 Å", "O5 and O9": "1 As at 1.69 to 1.70 Å, 1 Mo at 1.99 to 2.00 Å (As–O–Mo 130 to 136°) and 1 Cs at 3.16 to 3.18 Å", "O6": "1 As at 1.69 Å and 1 Mo at 2.23 Å (As–O–Mo 121°)", "O7": "1 Mo at 1.71 Å and 2 Cs at 3.02 and 3.10 Å", "O8": "1 H at 1.01 Å, 1 As at 1.72 Å and 2 Cs at 3.36 and 3.56 Å", "O11": "1 As at 1.69 Å and 2 Mo at 2.35 and 2.36 Å", "O12": "2 Mo at 1.89 and 1.92 Å (123° apart) and 1 Cs at 3.17 Å", "O13": "1 As at 1.68 Å, 1 Mo at 2.20 Å (As–O–Mo 124°) and 2 Cs at 3.64 and 3.69 Å", "O14": "1 Mo at 1.71 Å and 3 Cs (1 at 3.10, 1 at 3.32 and 1 at 3.55 Å)"}, "shortest_distances_of_other_pairs_Å": {"Mo–Mo": 3.34, "Cs–Mo": 3.92, "Cs–As": 4.0}, "lowest_mixture_of_other_formulas": [{"formula": "Cs4Mo5As2O22", "space_group": "C222_1", "share_of_atoms": 0.458, "formation_energy_eV_per_atom": -2.051, "structure_is_by_analogy": true}, {"formula": "CsH5As2O8", "space_group": "P2_1/c", "share_of_atoms": 0.444, "formation_energy_eV_per_atom": -1.315, "structure_is_by_analogy": true}, {"formula": "MoO3·2H2O", "space_group": "P2_1/c", "share_of_atoms": 0.069, "formation_energy_eV_per_atom": -1.457, "structure_is_from": "the Materials Project"}, {"formula": "MoO3", "space_group": "P-1", "share_of_atoms": 0.028, "formation_energy_eV_per_atom": -2.069, "structure_is_by_analogy": true}], "energy_above_that_mixture_meV_per_atom": -7}, "structure": {"cell": {"a": 7.821, "b": 9.971, "c": 11.045, "alpha": 64.28, "beta": 70.17, "gamma": 73.46}, "sites": [["Cs", "2i", 0.1759, 0.1947, 0.3319], ["Cs", "2i", 0.3005, 0.8202, 0.051], ["Mo", "2i", 0.3687, 0.1891, 0.6919], ["Mo", "2i", 0.3747, 0.7402, 0.6336], ["H", "2i", 0.0117, 0.6274, 0.3889], ["H", "2i", 0.0161, 0.1949, 0.0682], ["H", "2i", 0.0329, 0.9577, 0.8165], ["H", "2i", 0.1787, 0.498, 0.0318], ["As", "2i", 0.1933, 0.4226, 0.8653], ["As", "2i", 0.2968, 0.5421, 0.4433], ["O", "2i", 0.0176, 0.6188, 0.0778], ["O", "2i", 0.0673, 0.0999, 0.1318], ["O", "2i", 0.1145, 0.6717, 0.3822], ["O", "2i", 0.1727, 0.1108, 0.7763], ["O", "2i", 0.1937, 0.5982, 0.74], ["O", "2i", 0.2031, 0.4113, 0.595], ["O", "2i", 0.2066, 0.883, 0.5715], ["O", "2i", 0.2697, 0.4212, 0.9951], ["O", "2i", 0.3565, 0.2898, 0.8176], ["O", "2i", 0.4033, 0.773, 0.7641], ["O", "2i", 0.4088, 0.6539, 0.4585], ["O", "2i", 0.4218, 0.1794, 0.5156], ["O", "2i", 0.4201, 0.4664, 0.3243], ["O", "2i", 0.4628, 0.9481, 0.24]], "relaxed_in": "r²SCAN", "before_relaxation": {"source": "a calculated one from the Materials Project", "space_group": "P-1", "cell": {"a": 7.787, "b": 9.924, "c": 11.012, "alpha": 64.37, "beta": 70.21, "gamma": 73.76}, "sites": [["Cs", "2i", 0.1765, 0.1955, 0.3303], ["Cs", "2i", 0.3032, 0.8186, 0.0502], ["Mo", "2i", 0.368, 0.1875, 0.6928], ["Mo", "2i", 0.3739, 0.7424, 0.6328], ["H", "2i", 0.0082, 0.6285, 0.3887], ["H", "2i", 0.0179, 0.1936, 0.0669], ["H", "2i", 0.0279, 0.9627, 0.819], ["H", "2i", 0.1792, 0.5011, 0.032], ["As", "2i", 0.1931, 0.4231, 0.8658], ["As", "2i", 0.2963, 0.5419, 0.4425], ["O", "2i", 0.0195, 0.6206, 0.0754], ["O", "2i", 0.0704, 0.0987, 0.1306], ["O", "2i", 0.1141, 0.6721, 0.3809], ["O", "2i", 0.1709, 0.1092, 0.7774], ["O", "2i", 0.1918, 0.5994, 0.7391], ["O", "2i", 0.2006, 0.4102, 0.5957], ["O", "2i", 0.2064, 0.8849, 0.5702], ["O", "2i", 0.271, 0.4234, 0.9953], ["O", "2i", 0.3568, 0.2892, 0.8181], ["O", "2i", 0.4012, 0.7759, 0.7635], ["O", "2i", 0.4103, 0.6544, 0.4581], ["O", "2i", 0.4206, 0.1769, 0.5162], ["O", "2i", 0.4207, 0.4649, 0.3231], ["O", "2i", 0.4644, 0.9498, 0.2389]]}}, "notes_on_the_results": {"notes": ["Through its 6 O, each Mo shares an edge with 1 Mo, and corners with 3 As. Through its 4 O, As1 shares corners with 2 Mo. Through its 4 O, As2 shares corners with 4 Mo. That count leaves out Cs.", "The formation energy is relative to bcc Cs, bcc Mo, H₂ molecules, black As (not its usual form) and O₂ molecules.", "The MoO₃ in the mixture lies 28 meV per atom below a measured form, which is in space group Pnma (COD 9014987).", "The relaxed crystal is itself among the listed phases, one from the Materials Project, and the Materials Project or the COD lists a sample in its space group.", "No moments survive from a start with parallel spins.", "The band gap is direct, at the zone-boundary point k = (0.5, 0.5, 0.5). The conduction bands are as low at a point near k = (0.33, 0, −0.33), to within 0.01 eV. Here k is in the reciprocal axes of the conventional cell."]}, "run_times": {"relaxation_and_ground_state": ["The learned potential PET-MAD, first guess at the structure, which DFT may not use (48 atoms): 23 s on 4 vCPUs (AMD EPYC).", "r²SCAN single point, 2 runs (48 atoms): 17 s (12 k-points, spin-polarised) and 33 s (60 k-points) on 16 vCPUs (AMD EPYC).", "r²SCAN relaxation (48 atoms, 12 k-points, 8 steps): 25 s on 16 vCPUs (AMD EPYC).", "r²SCAN single point with band energies, 2 runs (48 atoms, 12 k-points): 40 s (bands at 78 k-points) and 42 s (bands at 70 k-points) on 16 vCPUs (AMD EPYC).", "Together these used 43 vCPU-minutes."]}}